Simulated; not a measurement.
{"film": "ZrSi2", "face": "ZrSi₂(021)", "precursor": "ZrI4", "co_reactants": ["SiH4", "H2"], "about": "A calculated cycle of thermal atomic layer deposition (ALD), in growth on one face of the film itself, so it says nothing of nucleation on another material. Its values are calculated, and use a measurement only where they say so. The precursor and the process may never have been tried, and volatility wasn't calculated. * marks an adsorbed species, (g) a gas and (s) a solid. Formulas show which atoms are joined, and no multiple bonds.", "caveat": "In rev-vdW-DF2's tests of this slab with Cl, CO and an adatom, a finer k-mesh than the energies' moved an energy of adsorption by up to 0.02 eV (1.3%), a wider cell (where the site was the same) by 0.03 eV (2.3%), and more held layers by 0.10 eV (7.1%), where the percentages are of those energies' mean size. By rev-vdW-DF2's static energies this ending would take up more Si even at the film's Si-poor limit, so a lone fragment here binds to a face that would probably be partly covered.", "series": ["Thermal ALD on ZrSi₂(021) with SiH4 and then H2, in which the metal's precursor changes", "Thermal ALD on ZrSi₂(021) from ZrI4, in which the co-reactant changes", "Thermal ALD from ZrI4 and SiH4 and then H2, in which the film or its face changes"], "conditions": "ZrI4 at 10 Pa for 2 s, then SiH4 at 100 Pa for 10 s, then H2 at 100 Pa for 10 s, each followed by 5 s in vacuum.", "method": {"slab": "The slab was cut from the crystal at rev-vdW-DF2's lattice (a = 3.698, b = 14.789, c = 3.674 Å), and is 8.9 Å thick, with its lowest 56% of atoms held and Si outermost. In rev-vdW-DF2 it had the lowest surface energy, by only 2.8%, of 36 endings of 9 low-index faces that aren't polar, each in its smallest cell, at chemical potentials midway between those of the film's equilibria with its two neighbouring solids.", "dft": "Plane-wave PAW DFT in our DFT code. Each adsorbed fragment and each step was calculated alone on a slab about 11 to 14 Å wide. Learned potentials proposed poses and paths, and rev-vdW-DF2 gave the structures and the adsorbates' harmonic vibrations. r²SCAN+rVV10, optB88-vdW and RPBE are single points on those. optB88-vdW is close kin to rev-vdW-DF2, so their agreement shows little. RPBE has no dispersion, and can leave a molecule unbound on those structures, which acts as a false barrier to its landing, so its kinetics means little for bulky precursors.", "network": "The steps were listed by rule: the loss of each ligand, the scissions of small fragments, chosen transfers of H and of ligands, and the ways to volatile products. A step outside that list may be faster. A metal complex or silane that any of our cycles doses is taken only in the pose in which it lands, even where a step makes it on the face. Some have a form that is lower by 0.2 to about 2 eV, so such a step can be far too slow.", "rates": "Harmonic transition-state theory, on the adsorbates' own modes less a saddle's lowest, with those under 50 cm⁻¹ raised to that, and ideal gases with their full entropy. There's no tunnelling, and equivalent paths count once. Diffusion and a molecule's landing in its adsorbed state are assumed to have no barrier. An atom joins or leaves a solid, with no barrier, as a bare adatom. On a flat face a lone one usually lies well above the solid, so the last ligand may leave more easily at a real step or island. A metal atom can also do so with one of the face's O, as at a kink, and in a further run with one halogen. Either can give etching, which may or may not be real. Where DFT's layers of a compound film's own elements, or of Al or Zn, gather into islands, atoms also pass straight between those and the solids, which can speed etching as well as growth, though a step's values are a lone adatom's. Other atoms first have to leave theirs.", "simulation": "Our own mean-field rate equations, with 15 sites a nm² and nothing fitted to measurements, ran from the clean face for up to 100 cycles. Residues can go on building up for thousands, so even a growth that isn't marked as still changing may later fall, or stop. By-products never return, one with a metal, Si or B but no C or H leaves no faster than its vapour pressure in that functional allows (where it isn't also a reactant, and the calculated solids and 100 Pa of O2 can make it up; RPBE's is often many powers of ten above the others', and can give false etching), and the face keeps its structure. In a cycle, residues stay on top and block the face, and a solid that their chemical potentials favour is only noted. The precursor was also run by itself, on the steps that all its cycles on this face share, and once more with its metal's carbides, nitrides, oxides and phosphides free to grow and one atomic layer of the film within reach. Any carbon of its own can also become graphite, with no barrier, in a third such run, and in no other. In those three its own O, and its N except on a nitride, are crowded as its other fragments are. No other solid has a surface of its own, so the model can miss the growth of an oxide that ends a real window. The cycles ended sooner only where they repeated exactly, or were very slow to integrate. Any others are marked as still changing if their deposit varied by over 5% plus 0.005 atoms a nm² in the last 30, unless they swing. A swing's mean can depend on the time steps. The metal and each calculated compound of the film's two elements can grow, with no barrier to nucleation or to mixing, though a bare metal atom reaches a compound only through its pure solid, and one atomic layer of the earlier film can react in each cycle, or in the whole of a reactant's run by itself. Many windows rest on that depth. Si or B that nothing takes up stays adsorbed, so its dose limits itself by assumption. Bare foreign adatoms that are under 1e-20 a site name no solid, unless the face also holds islands of them, or bare carbon chains.", "crowding": "A fragment's binding weakens as in DFT's layers of it, or of one with the same two or more atoms other than H, and steeply beyond the densest, which a small cell can make too sharp for a large ligand. Any other, and NH3, is raised by the layer's spreading pressure times its van der Waals footprint, and if it's volatile by at most its binding. Any attraction in DFT's layers is left out, unless single atoms gather into islands. A gas with a calculated vapour pressure counts as volatile above 1e-4 Pa, a sharp switch that can itself start or stop the growth. Only this cycle's own layers lend their curves, so another cycle on this face may crowd the same fragment differently. A molecule that may lie on top of the layer takes almost no room, so one that evaporates slowly can pile up past a layer. A metal complex's saddle is raised as its reactants are, and any other by the mean of its two sides. There are no hydrogen bonds between unlike species, so NH3 and H2O are hindered too much. In 5678 of our rev-vdW-DF2 calculations of a fragment or a saddle in a layer of another, made after this rule was chosen, the mean rise was 0.52 eV, and 0.80 eV by this rule, whose mean error was 0.50 eV (77% of the rises' mean size). 40% of those layers were of O, CO, Cl or F, and 75% on pure metals. A full layer can jam, since a step's products need their whole size in it, which can give a false lack of growth. Growth can be very sensitive to those sizes: making one residue 7% smaller cut one cycle's a hundredfold, and giving fragments that differ only in H their own sizes, in place of one, moved some onsets by over 200 K, in several functionals alike. The model also assumes that H crowds only H, that bare metal atoms crowd only each other, that a co-reactant's own O, N, halogen, Si, B, Al or Zn species crowd only each other (but for O beside a halide or oxide precursor), and that all the rest crowd each other. In DFT's layers those groups do crowd each other. The assumption stands in for a real layer's defects and for reactions on top of it, so the groups' amounts can add up to more than a real face holds. One further run has a single group."}, "checks_against_measurements": ["This model missed our pass mark against published processes (70% of each outcome right, and temperatures within 50 K, better than guessing their median and 75% in order). So did an earlier version, whose cases guided its changes. It ran at its own doses, on flat faces, and is fitted to no case, but wasn't built blind to any. Growth counted, self-limited or not, at any temperature that the paper tried, unless one foreign solid stayed favoured. The figures are rev-vdW-DF2's. Its new cases are too few for a pass. Of 6 processes that grew the metal, it grew it in 3, but all of those are just old cases with one more dose. In 6 that grew an oxide or a nitride, it grew no metal, but nothing else either. For 7 precursors, its temperatures of decomposition were a mean 219 K from the published ones (42% of the absolute temperature; +162 K with its sign), or 120 K (23%; +40 K) if their carbon can become graphite, against 85 K for guessing their median. Many of the published ones are only upper bounds, and one is disputed. On the old cases, which are no test of the changes, it grew the metal in 19 of the 24 that did (RPBE in 4, and rev-vdW-DF2 in 2 if every adsorbate crowds every other), and wrongly in 3 of the 11 that didn't. It was off by 78 K (16%; +58 K) in 18 lowest reported temperatures of growth, against 47 K for guessing, and by 267 K (50%; +255 K) in 8 of decomposition, or 126 K (24%; +37 K) with graphite, against 86 K. Temperatures outside 50 to 650 °C count as those ends, and without graphite 9 of the 15 precursors didn't decompose below 650 °C. Most of the processes that grew the metal burn the ligands of Ru, Rh or Ir, and none confirms the model's growth from a chloride, or of a silicide or an aluminide.", "The model also missed our pass mark on published processes for Co, Cu, Ni, Pt, W and four nitrides, with no silicide or aluminide among them. They were listed beforehand, but the model was then changed after runs on closely related cycles, and a few weren't calculated. In rev-vdW-DF2 it grew the metal in 13 of 15 that did (7 if every adsorbate crowds every other, and 4 in RPBE), though two of those were only a Cu precursor's own decomposition. The count stayed at 13 until more of nitrogen's steps were added, which made it 14, but that came after these results had been seen, so the gain is no test. It grew the metal in just 2 of 12 more that had been set aside as poorer tests. It grew a conducting nitride in 2 of 10 that did, and only from 450 °C. Of 28 that gave an oxide, another nitride or nothing, it wrongly grew the conductor in 11 (4 with that crowding), and nothing in 14. With O₂ or O₃ as the only co-reactant, all 12 processes of Co, Cu, Ni and W really gave oxides, but it gave the metal in 7. It was off by a mean 122 K (23% of the absolute temperature; +89 K with its sign) in 11 lowest reported temperatures of growth, most of all on the nitrides, against 79 K for guessing their median. In 11 temperatures of decomposition, many only bounds and none on Cu or Ni, it was off by 264 K (51%; +264 K), or 135 K (26%; +84 K) with graphite, against 66 K. Those figures count as 650 °C the 2 that didn't grow below that, and the 7 that didn't decompose (1 with graphite).", "Against the tabulated enthalpies of 26 whole reactions of 12 precursors (halides, carbonyls and RuO₄), for each molecule of precursor, the mean absolute error was 1.57 eV (47% of the mean size) in rev-vdW-DF2, 1.59 (47%) in r²SCAN+rVV10, 1.94 (57%) in optB88-vdW and 1.76 (52%) in RPBE. Every one was too far uphill in every method, so the methods' spread doesn't show this error. VASP repeated three of them in all but RPBE, and was a further 0.05 to 0.36 eV uphill (2% to 13% of the error). In rev-vdW-DF2, 93 differences between them of over 0.3 eV (5.1 on average) were 15% off, and 95% had the right sign. So rev-vdW-DF2 missed our pass mark (0.5 eV and 15%). For 3 that burn two precursors' ligands, the mean absolute error was 5.53 eV (8.9% of the mean size) in rev-vdW-DF2, 4.46 (7.1%) in r²SCAN+rVV10, 5.67 (9.1%) in optB88-vdW and 4.88 (7.8%) in RPBE. So rev-vdW-DF2 missed our pass mark (the same).", "Against 15 barriers of small molecules on Ru, Rh, Ir and NiAl, derived from measurements (three are those of functionals that match molecular beams, one of them RPBE), the mean absolute error was 0.41 eV (46% of the mean size) in rev-vdW-DF2, 0.50 (55%) in r²SCAN+rVV10, 0.35 (39%) in optB88-vdW and 0.16 (18%) in RPBE. On average rev-vdW-DF2 put the 7 from the gas 0.56 eV (77%) too low, the 5 splittings on the surface 0.29 eV (31%) too low and the 3 recombinations 0.28 eV (22%) too high. In rev-vdW-DF2, 29 differences between them of over 0.2 eV (0.87 on average) were 58% off, and 86% had the right sign. So rev-vdW-DF2 missed our pass mark (0.2 eV and 25%, with differences under 50% off and 85% right in sign). RPBE met it. Trends between faces are barely tested. No measured case had a halogen, a precursor or a large ligand, or was on Mo or a silicide.", "Against 9 binding energies of H, O and small molecules on Ru, Rh and Ir, derived from measurements, the mean absolute error was 0.33 eV (29% of the mean size) in rev-vdW-DF2, 0.49 (43%) in r²SCAN+rVV10, 0.33 (29%) in optB88-vdW and 0.29 (25%) in RPBE. In rev-vdW-DF2, all of them were too strong. RPBE's error is mostly that of NH₃ and two alkanes, which it binds too weakly or not at all. In rev-vdW-DF2, 7 differences between them of over 0.2 eV (0.61 on average) were 25% off, and 100% had the right sign. So rev-vdW-DF2 missed our pass mark (0.2 eV and 25%, with differences under 50% off and 85% right in sign). Trends between faces are barely tested. No measured case had a halogen, a precursor or a large ligand, or was on Mo or a compound."], "this_network": {"fragments": 25, "steps": {"with a saddle": 26, "with no saddle on their lowest proposed path": 3, "with an estimated top": 4, "dropped, since a fragment of theirs falls apart by itself": 1, "left out for want of a value": 1}, "layers": 6, "left_out": ["ZrI4* + SiH3* → ZrI3* + SiH3I*"]}, "how_steps_are_given": "Each functional's list is the reaction energy and the barrier (electronic, in eV), and log10 of the rate constant per second at 200, 300 and 400 °C. All are for the bare face, and count from reactants that lie apart, so crowding changes them. A rate is the constant times each reactant's coverage, and a landing's is for one site at its dose's pressure. The bonds and the prefactor are rev-vdW-DF2's, and the prefactor goes with the electronic barrier at 300 °C. The lists of fastest steps rank only scissions, chosen transfers and desorption, and not additions or most other reverse steps, which may be faster.", "cycle": {"simulation": "rev-vdW-DF2's at 350 °C", "outcome": "self-limited growth", "its last cycle's balance for each Zr atom, to two figures, without traces but with side reactions, which an endless supply of gas can make huge": "ZrI4(g) + 3.7 SiH4(g) → ZrSi2(s) + 1.7 SiI2(g) + 7.1 H2(g) + 0.62 HI(g)", "route": "One closed route along that cycle's net flows, for one unit of ZrSi2. Others run beside it, so its net reaction needn't be the balance. On balance this route takes up no H2.", "net": {"reaction": "ZrI4(g) + 4 SiH4(g) → ZrSi2(s) + 2 SiI2(g) + 8 H2(g)", "electronic energy, and free energy at 200, 300 and 400 °C with each gas at 1 bar, in eV": {"rev-vdW-DF2": [2.46, -0.59, -1.16, -1.75], "r²SCAN+rVV10": [3.41, 0.35, -0.21, -0.8], "optB88-vdW": [2.96, -0.09, -0.66, -1.25], "RPBE": [3.11, 0.06, -0.51, -1.1]}, "agreement": "The functionals agree on the sign at 300 °C, where they differ by up to 0.95 eV, or 150% of its mean size."}, "doses": [{"dose": "ZrI4", "sum": "ZrI4(g) + 4 Si* → ZrSi2(s) + 2 SiI2(g)", "steps": [{"step": "ZrI4(g) → ZrI4*", "rev-vdW-DF2": [-2.29, 0.0, 3.5, 3.5, 3.4], "r²SCAN+rVV10": [-2.35, 0.0, 3.5, 3.5, 3.4], "optB88-vdW": [-2.26, 0.0, 3.5, 3.5, 3.4], "RPBE": [-0.61, 0.0, 3.5, 3.5, 3.2]}, {"step": "ZrI4* → ZrI3* + I*", "rev-vdW-DF2": [-0.94, 0.1, 11.3, 11.4, 11.6], "r²SCAN+rVV10": [-0.93, 0.06, 11.7, 11.8, 11.9], "optB88-vdW": [-0.8, 0.1, 11.3, 11.5, 11.6], "RPBE": [-0.63, 0.35, 8.6, 9.2, 9.7], "bonds_at_the_saddle": "Zr–I 3.40 Å", "log10_prefactor": 12.3}, {"step": "ZrI3* → ZrI2* + I*", "rev-vdW-DF2": [-0.17, 0.43, 7.9, 8.7, 9.2], "r²SCAN+rVV10": [-0.26, 0.5, 7.1, 8.0, 8.7], "optB88-vdW": [-0.13, 0.46, 7.6, 8.4, 9.0], "RPBE": [-0.24, 0.46, 7.6, 8.4, 9.0], "bonds_at_the_saddle": "Zr–I 3.53 Å", "log10_prefactor": 12.4}, {"step": "ZrI2* → ZrI* + I*", "rev-vdW-DF2": [0.07, 0.6, 6.0, 7.1, 7.9], "r²SCAN+rVV10": [-0.02, 0.66, 5.4, 6.6, 7.5], "optB88-vdW": [0.06, 0.58, 6.2, 7.3, 8.0], "RPBE": [-0.11, 0.52, 6.9, 7.9, 8.5], "bonds_at_the_saddle": "Zr–I 3.19 Å", "log10_prefactor": 12.4}, {"step": "ZrI* → Zr* + I*", "rev-vdW-DF2": [0.43, 1.06, 1.1, 3.0, 4.4], "r²SCAN+rVV10": [0.44, 1.22, -0.7, 1.6, 3.2], "optB88-vdW": [0.52, 1.14, 0.2, 2.3, 3.8], "RPBE": [0.68, 1.35, -2.1, 0.5, 2.2], "bonds_at_the_saddle": "Zr–I 4.31 Å", "log10_prefactor": 12.4}, {"step": "Si* + I* → SiI*", "times": "2", "rev-vdW-DF2": [0.54, 0.89, 2.8, 4.4, 5.6], "r²SCAN+rVV10": [0.59, 1.08, 0.8, 2.8, 4.2], "optB88-vdW": [0.57, 0.95, 2.1, 3.9, 5.1], "RPBE": [0.27, 0.9, 2.7, 4.3, 5.5], "bonds_at_the_saddle": "Si–I 3.42 Å", "log10_prefactor": 12.3}, {"step": "SiI* + I* → SiI2*", "times": "2", "rev-vdW-DF2": [1.06, 1.06, 1.9, 3.7, 5.1], "r²SCAN+rVV10": [1.22, 1.3, -1.2, 1.2, 2.9], "optB88-vdW": [1.0, 1.01, 1.9, 3.7, 5.0], "RPBE": [1.11, 1.26, -0.8, 1.5, 3.2], "bonds_at_the_saddle": "Si–I 3.36 Å", "log10_prefactor": 13.1}, {"step": "SiI2* → SiI2(g)", "times": "2", "rev-vdW-DF2": [2.54, 2.54, -8.9, -4.4, -1.2], "r²SCAN+rVV10": [2.81, 2.81, -11.8, -6.8, -3.3], "optB88-vdW": [2.45, 2.45, -7.9, -3.6, -0.6], "RPBE": [1.59, 1.59, 1.2, 3.9, 5.8], "log10_prefactor": 17.9}, {"step": "Zr* → Zr(s)", "reaction_energy_eV": {"rev-vdW-DF2": 0.42, "r²SCAN+rVV10": 0.54, "optB88-vdW": 0.37, "RPBE": 0.44}}, {"step": "1/2 Zr(s) + Si* → 1/2 ZrSi2(s)", "times": "2", "reaction_energy_eV": {"rev-vdW-DF2": -0.78, "r²SCAN+rVV10": -0.8, "optB88-vdW": -0.73, "RPBE": -0.72}}]}, {"dose": "SiH4", "sum": "4 SiH4(g) → 8 H2(g) + 4 Si*", "steps": [{"step": "SiH4(g) → SiH4*", "times": "4", "rev-vdW-DF2": [-0.35, 0.0, 5.2, 5.1, 5.1], "r²SCAN+rVV10": [-0.35, 0.0, 5.2, 5.1, 5.1], "optB88-vdW": [-0.36, 0.0, 5.2, 5.1, 5.1], "RPBE": [0.14, 0.14, 1.3, 1.8, 2.1]}, {"step": "SiH4* → SiH3* + H*", "times": "4", "note": "Its top is the highest of several saddles.", "rev-vdW-DF2": [-1.35, 0.17, 10.3, 10.5, 10.7], "r²SCAN+rVV10": [-1.55, 0.19, 10.1, 10.4, 10.6], "optB88-vdW": [-1.26, 0.22, 9.7, 10.1, 10.3], "RPBE": [-1.23, 0.27, 9.3, 9.7, 10.0], "bonds_at_the_saddle": "Si–H 1.54 Å", "log10_prefactor": 12.0}, {"step": "SiH3* → SiH2* + H*", "times": "4", "rev-vdW-DF2": [-0.27, 0.48, 8.3, 9.1, 9.6], "r²SCAN+rVV10": [-0.37, 0.5, 8.2, 9.0, 9.5], "optB88-vdW": [-0.17, 0.59, 7.2, 8.2, 8.8], "RPBE": [-0.21, 0.56, 7.5, 8.4, 9.1], "bonds_at_the_saddle": "Si–H 2.18 Å", "log10_prefactor": 13.3}, {"step": "SiH2* → SiH* + H*", "times": "4", "rev-vdW-DF2": [-0.47, 0.27, 10.9, 11.3, 11.6], "r²SCAN+rVV10": [-0.57, 0.28, 10.8, 11.3, 11.6], "optB88-vdW": [-0.46, 0.3, 10.6, 11.1, 11.4], "RPBE": [-0.48, 0.26, 11.0, 11.4, 11.7], "bonds_at_the_saddle": "Si–H 2.05 Å", "log10_prefactor": 13.7}, {"step": "SiH* → Si* + H*", "times": "4", "rev-vdW-DF2": [-0.23, 0.49, 8.5, 9.3, 9.8], "r²SCAN+rVV10": [-0.21, 0.64, 6.9, 7.9, 8.7], "optB88-vdW": [-0.22, 0.51, 8.2, 9.1, 9.7], "RPBE": [-0.18, 0.52, 8.1, 8.9, 9.6], "bonds_at_the_saddle": "Si–H 2.09 Å", "log10_prefactor": 13.6}, {"step": "2 H* → H2*", "times": "8", "rev-vdW-DF2": [0.97, 1.3, 0.1, 2.5, 4.1], "r²SCAN+rVV10": [1.15, 1.46, -1.6, 1.0, 2.9], "optB88-vdW": [0.96, 1.33, -0.2, 2.1, 3.8], "RPBE": [0.93, 1.29, 0.2, 2.5, 4.1], "bonds_at_the_saddle": "H–H 1.20 Å", "log10_prefactor": 13.8}, {"step": "H2* → H2(g)", "times": "8", "rev-vdW-DF2": [0.14, 0.14, 13.0, 13.1, 13.1], "r²SCAN+rVV10": [0.17, 0.17, 13.0, 13.1, 13.1], "optB88-vdW": [0.11, 0.11, 13.0, 13.1, 13.1], "RPBE": [-0.06, 0.0, 13.0, 13.1, 13.1], "log10_prefactor": 14.3}]}]}, "competing_reactions": {"fastest_steps_of_each_reactant_and_ligand": {"ZrI4*": [{"step": "ZrI4* → ZrI3* + I*", "values": "as above"}, {"step": "ZrI4* + Si* → ZrI3* + SiI*", "rev-vdW-DF2": [-0.4, 0.36, 8.3, 9.0, 9.4], "r²SCAN+rVV10": [-0.34, 0.51, 6.8, 7.7, 8.4], "optB88-vdW": [-0.24, 0.34, 8.6, 9.2, 9.6], "RPBE": [-0.36, 0.71, 4.6, 5.9, 6.9], "bonds_at_the_saddle": "Zr–I 2.96 Å, I–Si 3.79 Å", "log10_prefactor": 12.2}, {"step": "ZrI4* → ZrI4(g)", "rev-vdW-DF2": [2.29, 2.29, -6.0, -2.0, 0.9], "r²SCAN+rVV10": [2.35, 2.35, -6.6, -2.5, 0.4], "optB88-vdW": [2.26, 2.26, -5.7, -1.7, 1.1], "RPBE": [0.61, 0.61, 11.8, 12.8, 13.1], "log10_prefactor": 18.2}], "SiH4*": [{"step": "SiH4* → SiH4(g)", "rev-vdW-DF2": [0.35, 0.35, 11.6, 12.1, 12.4], "r²SCAN+rVV10": [0.35, 0.35, 11.6, 12.1, 12.4], "optB88-vdW": [0.36, 0.36, 11.5, 12.0, 12.3], "RPBE": [-0.14, 0.0, 13.0, 13.1, 13.1], "log10_prefactor": 15.2}, {"step": "SiH4* → SiH3* + H*", "values": "as above"}, {"step": "SiH4* + I* → SiH3* + HI*", "rev-vdW-DF2": [0.61, 1.55, -3.7, -1.0, 0.8], "r²SCAN+rVV10": [0.65, 1.66, -4.9, -2.0, 0.0], "optB88-vdW": [0.67, 1.66, -5.0, -2.1, 0.0], "RPBE": [0.61, 1.7, -5.3, -2.4, -0.3], "bonds_at_the_saddle": "Si–H 2.07 Å, H–I 1.87 Å", "log10_prefactor": 12.5}], "H2*": [{"step": "H2* → H2(g)", "values": "as above"}, {"step": "H2* → 2 H*", "rev-vdW-DF2": [-0.97, 0.32, 10.5, 10.9, 11.2], "r²SCAN+rVV10": [-1.15, 0.31, 10.7, 11.1, 11.3], "optB88-vdW": [-0.96, 0.37, 10.1, 10.5, 10.9], "RPBE": [-0.93, 0.36, 10.1, 10.6, 10.9], "bonds_at_the_saddle": "H–H 1.20 Å", "log10_prefactor": 13.8}, {"step": "H2* + I* → HI* + H*", "rev-vdW-DF2": [0.99, 1.41, -1.4, 1.0, 2.8], "r²SCAN+rVV10": [1.05, 1.47, -2.1, 0.5, 2.3], "optB88-vdW": [0.97, 1.42, -1.5, 0.9, 2.7], "RPBE": [0.91, 1.37, -0.9, 1.4, 3.1], "bonds_at_the_saddle": "H–H 0.99 Å, H–I 1.95 Å", "log10_prefactor": 13.5}]}, "the_precursor_alone": {"about": "One dose and purge of the precursor on the clean face at 400 °C, in rev-vdW-DF2's simulation.", "gases_given_off_less_taken_up_per_nm2": {"ZrI4(g)": -0.69}, "left_on_each_nm2": {"Si*": 4.3, "I*": 2.7}, "one_of_its_routes": "ZrSi2(s) + ZrI4(g) → 2 ZrSi(s) + 4 I*", "steps": [{"step": "ZrI4(g) → ZrI4*", "values": "as above"}, {"step": "ZrI4* → ZrI3* + I*", "values": "as above"}, {"step": "ZrI3* → ZrI2* + I*", "values": "as above"}, {"step": "ZrI2* → ZrI* + I*", "values": "as above"}, {"step": "ZrI* → Zr* + I*", "values": "as above"}, {"step": "Zr* → Zr(s)", "values": "as above"}, {"step": "ZrSi2(s) → ZrSi(s) + Si*", "times": "2", "reaction_energy_eV": {"rev-vdW-DF2": -0.1, "r²SCAN+rVV10": -0.19, "optB88-vdW": -0.13, "RPBE": -0.17}}, {"step": "1/2 Zr(s) + Si* → 1/2 ZrSi2(s)", "times": "2", "values": "as above"}]}, "by_thermodynamics": {"about": "Each reactant's most favourable overall reaction by itself or with the film, whatever its rate, among the calculated solids and this network's gases, by rev-vdW-DF2's free energy at 300 °C.", "ZrI4": "none", "SiH4": {"reaction": "SiH4(g) → Si(s) + 2 H2(g)", "electronic energy, and free energy at 200, 300 and 400 °C with each gas at 1 bar, in eV": {"rev-vdW-DF2": [-0.24, -0.74, -0.84, -0.94], "r²SCAN+rVV10": [-0.18, -0.69, -0.78, -0.88], "optB88-vdW": [-0.2, -0.7, -0.8, -0.9], "RPBE": [0.0, -0.51, -0.6, -0.7]}, "agreement": "The functionals agree on the sign at 300 °C, where they differ by up to 0.24 eV, or 32% of its mean size."}, "H2": "none"}, "decomposition_in_the_gas": {"method": "Single points in Gaussian bases in our DFT code, on PBE0-D3(BJ) structures, for the single steps that a search with the learned potential OrbMol-v2 found likeliest. Saddles have transition-state theory's rates, and bonds that break without one a ceiling, from rejoining at every collision. The rates are for 10 Pa of the vapour in 100 Pa of N2, and are forward ones alone, so less is lost where the products rejoin. Surfaces, chains and routes of several steps aren't counted, and can be far faster. Against 5 measured rates of silanes' and aluminium alkyls' eliminations at high pressure, the rates were off by a mean factor of 18.1 in ωB97M-V, 19.8 in PBE0-D3(BJ) and 86.0 in r²SCAN-D4. As free-energy barriers, in ωB97M-V, 8 differences between them of over 0.2 eV (0.68 on average) were 29% off, and 100% had the right sign. So ωB97M-V missed our pass mark (tenfold, with differences under 50% off and 85% right in sign). No transition metal's rate was checked, nor the slowing at low pressure. These rates aren't in the simulation.", "ZrI4": {"fastest_at_400_°C": "ZrI4 → ZrI3 + I", "log10 of a ceiling on the calculated channels' forward rate per second at 200, 300 and 400 °C": {"ωB97M-V": [-17.0, -11.7, -8.0], "PBE0-D3(BJ)": [-19.2, -13.4, -9.4], "r²SCAN-D4": [-19.3, -13.5, -9.5], "ωB97M(2)": [-19.6, -13.7, -9.7], "CCSD(T)": [-19.5, -13.6, -9.6]}}, "SiH4": {"fastest_at_400_°C": "SiH4 → SiH2 + H2", "doubts": ["This molecule is one of the check's. At 837 °C and high pressure, ωB97M-V's rate for single molecules is 7.4 times too slow."], "log10 of the calculated channels' forward rate per second at 200, 300 and 400 °C": {"ωB97M-V": [-13.9, -9.4, -6.3], "PBE0-D3(BJ)": [-14.8, -10.2, -6.9], "r²SCAN-D4": [-15.2, -10.5, -7.2], "ωB97M(2)": [-14.9, -10.2, -7.0], "CCSD(T)": [-14.4, -9.8, -6.7]}}, "H2": {"fastest_at_400_°C": "H2 → 2 H", "log10 of a ceiling on the calculated channels' forward rate per second at 200, 300 and 400 °C": {"ωB97M-V": [-39.8, -31.6, -25.8], "PBE0-D3(BJ)": [-38.0, -30.1, -24.5], "r²SCAN-D4": [-39.4, -31.3, -25.6], "ωB97M(2)": [-39.8, -31.6, -25.8], "CCSD(T)": [-40.2, -31.9, -26.1]}}}}, "simulated_growth": {"about": "Simulated every 25 °C. Growth is the metal's atoms a nm² in the last cycle, and counts from 0.15. It's unlimited, as in chemical vapour deposition, if it's over 30 or if a dose of the precursor by itself still deposits over a quarter as much after 200 to 1,900 s of it, on the shared steps, which lack any traps or routes that this cycle's add. That deposit may then still be changing, by tenfold or more. What one reactant deposits otherwise is named at about that share, and etching is a net loss of the metal. Such rates assume an endless supply of gas. Self-limited growth needn't be saturated, since the cycle may clear the residues that stop a reactant by itself. A window is where growth is self-limited, the metal's share of the deposit is within 9 at.% of the film's, the precursor doesn't go on depositing with its residues, and no foreign solid is named. One is named only if it's favoured at the end of every dose (in unlimited growth, of the precursor's), among the elements and the incomplete set of compounds, nearly all binary, that were calculated. The face also has to hold over one atom a nm² of each of its foreign elements, even if only in whole ligands, so a solid may be favoured within a window too. Of several, the one that gains most for each of its atoms is named, though another may be more stable. All four functionals put every checked deposition from a halide, a carbonyl or RuO4 too far uphill, by about half of its enthalpy's mean size, so a lack of growth, or etching, may be false even where they agree.", "rev-vdW-DF2": {"°C": [100, 150, 200, 250, 300, 350, 400], "Zr in a cycle": [0, 0, 0, 0.044, 0.2, 0.46, 1.7], "Si in a cycle": [0, 0, 0, 0.089, 0.4, 0.91, 3.4], "Zr from the precursor alone": [0, 0, 0, 0, 0, 0, 0], "at_275_°C_where_the_cycles_give_no_growth": {"left_on_each_nm2": {"Si*": 16, "I*": 3.2, "SiI*": 0.065}, "most_limiting_step": "SiI2* → SiI2(g), in the dose and purge of ZrI4. Its barrier on the bare face is 2.54 eV. Made ten times faster both ways, it raises the growth a few cycles later from 0.11 to 0.3, the most of 11 tried that pile up no residue. Over the last 20 of 200 more cycles the mean growth is 0.3 with that haste, and 0.11 without."}}, "r²SCAN+rVV10": {"outcomes": {"50 to 400 °C": "no growth of ZrSi2", "425 to 650 °C": "self-limited growth"}, "°C": [100, 150, 200, 250, 300, 350, 400], "Zr in a cycle": [0, 0, 0, 0, 0, 0.022, 0.11], "Si in a cycle": [0.025, 0, 0, 0, 0.0078, 0.044, 0.23], "Zr from the precursor alone": [0, 0, 0, 0.0066, 0.011, 0, 0], "at_400_°C_where_the_cycles_give_no_growth": {"left_on_each_nm2": {"Si*": 16, "I*": 3.1}, "most_limiting_step": "ZrI* → Zr* + I*, in the dose and purge of ZrI4. Its barrier on the bare face is 1.22 eV. Made ten times faster both ways, it raises the growth a few cycles later from 0.11 to 0.66, the most of 11 tried that pile up no residue. Over the last 20 of 200 more cycles the mean growth is 0.71 with that haste, and 0.11 without. It makes a bare adatom, which real growth may not need."}}, "optB88-vdW": {"°C": [100, 150, 200, 250, 300, 350, 400], "Zr in a cycle": [0, 0, 0, 0.039, 0.17, 0.36, 1.1], "Si in a cycle": [0, 0, 0, 0.077, 0.34, 0.72, 2.1], "Zr from the precursor alone": [0, 0, 0, 0.026, 0, 0, 0], "at_275_°C_where_the_cycles_give_no_growth": {"left_on_each_nm2": {"Si*": 16, "I*": 3.0}}}, "RPBE": {"outcomes": {"50 to 425 °C": "no growth of ZrSi2", "450 to 650 °C": "self-limited growth, off the film's composition"}, "°C": [100, 150, 200, 250, 300, 350, 400], "Zr in a cycle": [0, 0, 0, 0, 0.005, 0.027, 0.085], "Si in a cycle": [0, 0, 0, 0, 0.006, 0.028, 0.088], "Zr from the precursor alone": [0, 0, 0, 0, 0, 0, 0], "at_400_°C_where_the_cycles_give_no_growth": {"left_on_each_nm2": {"Si*": 6.6, "I*": 1.1}, "most_limiting_step": "SiH4* → SiH3* + H*, in the dose and purge of SiH4. Its barrier on the bare face is 0.27 eV. Made ten times faster both ways, it raises the growth a few cycles later from 0.085 to 0.16, the most of 12 tried that pile up no residue. Over the last 20 of 200 more cycles the mean growth is 0.16 with that haste, and 0.085 without."}}}, "one_simulated_cycle": {"about": "Cycle 6 of rev-vdW-DF2's simulation at 350 °C, on each nm². Only the largest amounts are given.", "doses": [{"dose": "ZrI4", "gases_given_off_less_taken_up": {"SiI2(g)": 0.68, "ZrI4(g)": -0.46}, "left_after_its_purge": {"Si*": 14, "I*": 3.2, "SiI*": 0.27}, "change_in_solids": {"ZrSi2(s)": 0.46}}, {"dose": "SiH4", "gases_given_off_less_taken_up": {"H2(g)": 3.4, "SiH4(g)": -1.7, "SiI2(g)": 0.086, "HI(g)": 0.0088}, "left_after_its_purge": {"Si*": 16, "I*": 3.3}, "change_in_solids": {}}, {"dose": "H2", "gases_given_off_less_taken_up": {"HI(g)": 0.28, "H2(g)": -0.14}, "left_after_its_purge": {"Si*": 16, "I*": 3.0}, "change_in_solids": {}}]}, "simulated_window_up_to_400_°C": {"rev-vdW-DF2": "300 to 400 °C", "r²SCAN+rVV10": "none", "optB88-vdW": "300 to 400 °C", "RPBE": "none", "agreement": "The functionals disagree on whether there is one.", "rev-vdW-DF2, if every adsorbate crowds every other": "400 °C", "rev-vdW-DF2, if the steps whose tops weren't found have no barrier": "300 to 400 °C", "rev-vdW-DF2, if a metal atom can join or leave the film with one halogen, as at a kink": "300 to 400 °C"}}